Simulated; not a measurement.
{"formula": "AmCmV2O8", "space_group": "I-4m2", "property": "magnetic ground state among collinear orders", "method": {"name": "r²SCAN", "program": "dft", "known_error": "On compounds of Ce, Yb and the actinides in our tests, it told rightly whether a magnet has a net moment or is an antiferromagnet in 29 of 41, and gave moments to 30 of 43 that have no magnetic order."}, "notes": ["The moments are spins alone, and a site's is that within a sphere whose radius is about 0.4 of its atom's shortest bond.", "The values with spin–orbit coupling rest on a further run, with no atom moved and the spins started along c. All the others leave it out.", "Nearly all the compounds of Am and Cm from which the hull is built are copies of like elements' compounds, so a missing competing phase is likelier than usual.", "A partly filled 5f shell has several states in r²SCAN, and a calculation can end in one that is up to 0.1 eV per atom above the lowest, with another gap and another ranking of the magnetic orders. In our tests against measurement, r²SCAN bound trivalent americium too weakly, by about 0.8 eV for each Am atom, and tetravalent by 0.4. So it can make americium divalent where it really isn't.", "The moments on americium are the spins alone, without the orbital moment. In trivalent americium, the usual kind, the orbital moment cancels the spin, so americium may really have no moment.", "The fillings of the 5f orbitals in these states weren't compared, so some of the difference between them may not be a coupling of the spins.", "r²SCAN puts the filled 5f levels of americium too high and the empty ones too low, so the real gap may be much wider than r²SCAN's, as it was by 1.5 to 2 eV in our tests of three dioxides.", "The ground state's band edges weren't searched for again with spin–orbit coupling, so its gap with that may be too wide. The ground state's two gaps alone don't show whether spin–orbit coupling has inverted the bands.", "With spin–orbit coupling a gap in r²SCAN is usually too narrow, unless the bands are inverted, so it needn't be nearer the real one than the gap without."], "caution": "Some of these results are doubtful; see the notes after them.", "structure": {"cell": {"a": 7.303, "c": 6.416}, "sites": [["Am", "2a", 0, 0, 0], ["Cm", "2c", 0, 0.5, 0.25], ["V", "2b", 0, 0, 0.5], ["V", "2d", 0, 0.5, 0.75], ["O", "8i", 0.1811, 0, 0.6691], ["O", "8i", 0.319, 0, 0.0801]], "relaxed_in": "r²SCAN", "starting_structure": "a guess, made by putting other elements into another crystal's structure, with its cell estimated from like compounds, by learned potentials and a fit to DFT's volumes"}, "values": {"magnetic_order": "antiferromagnetic", "kind_of_order_is_decided_in_this_method": true, "net_moment_μB_per_formula_unit": 0.0, "site_moments_μB": {"Am": [5.43, -5.43], "Cm": [6.44, -6.44]}, "with_spin_orbit": {"sizes_of_spin_moments_μB": {"Am": 5.23, "Cm": 6.26}}, "without_it_on_the_same_k_points": {"sizes_of_spin_moments_μB": {"Am": 5.43, "Cm": 6.44}}, "list_of_orders_from_another_structure_or_filling": [{"order": "the ground state's order (spins opposed in half of the Am–Cm pairs at 3.99 Å, half of the Am–Am pairs at 6.08 Å and all of the Cm–Cm pairs at 6.08 Å)", "energy_meV_per_magnetic_atom": -87}, {"order": "spins opposed in half of the Am–Cm pairs at 3.99 Å, all of the Am–Am pairs at 6.08 Å and half of the Cm–Cm pairs at 6.08 Å", "energy_meV_per_magnetic_atom": -87}, {"order": "spins opposed in 3/4 of the Am–Cm pairs at 3.99 Å, half of the Am–Am pairs at 6.08 Å and half of the Cm–Cm pairs at 6.08 Å", "energy_meV_per_magnetic_atom": -63}, {"order": "Am opposed to Cm (spins opposed in all of the Am–Cm pairs at 3.99 Å, none of the Am–Am pairs at 6.08 Å and none of the Cm–Cm pairs at 6.08 Å)", "energy_meV_per_magnetic_atom": -13.6}, {"order": "parallel spins", "energy_meV_per_magnetic_atom": 0}]}, "ground_state": {"method": "r²SCAN", "program": "dft", "energy_above_hull_meV_per_atom": 1}, "notes_on_the_results": {"notes": ["By their coarse meshes of k-points, the list's energies can be several meV off.", "Spins are opposed in half of the Am–Cm pairs at 3.99 Å.", "This is the lowest state found from 19 collinear starts. The list's distances and energies, per Am or Cm atom, are from rougher runs with fewer k-points, on the structure to which parallel spins first relaxed. With the full k-points, and relaxed only where that promised a gain, this state lies 24 meV per Am or Cm atom below parallel spins. Relaxing this order promised next to no gain, so its structure is the one to which the parallel start relaxed. The list leaves out further states, from −60 up. In the list, the states at −13.6 and 0 are metals.", "Parallel spins gain 63 meV per Am or Cm atom on leaving the crystal's symmetry, under which the electrons share a degenerate level's orbitals equally. That comes from filling some of those orbitals rather than others, together with the distortion, and mostly from the filling if the atoms hardly move. The comparison of the orders allows for it.", "The list is from before parallel spins gained 63 meV per Am or Cm atom, so its differences hold much of that gain, and aren't couplings of the spins."]}}